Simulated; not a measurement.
{"formula": "BaTi(BO3)2", "space_group": "R-3", "property": "point defect", "of": {"defect": "interstitial H"}, "method": {"name": "HSE06 supercell at one k-point, with the atoms held where r²SCAN left them after a search in PBEsol, and corrected for its size", "program": "VASP 6.6.1, with our DFT code for the band gap and the permittivities, and pydefect 0.10.1 for the correction"}, "notes": ["Charges from +1 to −1 were calculated, in a supercell of 80 atoms whose images lie 10.1 Å apart. There, at one mean-value k-point, away from Γ, VASP relaxed ten defect structures with PBEsol, and then, with r²SCAN, the best at each charge that the defect held. A relaxation stops, often at its first step in the second functional, once it is predicted to gain under 4 meV more in the first or 8 meV in the second, and that gain is counted. One that runs out of steps may have up to 50 meV left. The size correction (after Kumagai and Oba) uses a static permittivity of 15.0 to 17.6 by axis.", "Only its likeliest places were calculated, so a lower one may have been missed. Only the nearest neighbours are listed, so longer bonds may be left out.", "In such a compound of Ti, HSE06's gap may be too wide as well as too narrow, and the levels' depths err with it.", "The remaining notes are on the crystal's structure and ground state.", "The gap in r²SCAN is typically 20 to 30% too narrow, by our tests."], "caution": "Some of these results are doubtful; see the notes after them.", "structure": {"cell": {"a": 5.039, "c": 16.418}, "sites": [["Ba", "3a", 0, 0, 0], ["Ti", "3b", 0, 0, 0.5], ["B", "6c", 0, 0, 0.2339], ["O", "18f", 0.0239, 0.4671, 0.9035]], "relaxed_in": "r²SCAN", "starting_structure": "a measured one from the Crystallography Open Database"}, "values": {"host_band_gap_eV": 4.24, "stable_charges": [1, -1], "further_charges_may_be_stable": true, "transition_levels": [{"charges": "+1/-1", "above_valence_band_eV": 3.43, "below_conduction_band_eV": 0.81}]}, "ground_state": {"method": "r²SCAN", "program": "our DFT code", "energy_above_hull_meV_per_atom": 0, "magnetic_order": "none"}, "notes_on_the_results": {"notes": ["The perfect crystal gains by a distortion that a defect or a carrier set off in another calculation, so it is probably unstable at 0 K, and these numbers are for the undistorted form.", "VASP then ran HSE06 on three of the defect's structures and on the perfect cell, with the atoms held. Those are the states that were stable in r²SCAN or might become so, and the hybrid hasn't tested any other charge. The valence-band top is the perfect cell's highest level, moved by r²SCAN's step from its k-point to the true top, and the gap of 4.2 eV is HSE06's by our DFT code.", "As the Fermi level rises through the gap, the defect's charge goes from +1 to −1. (+1/−1) lies 3.43 eV above the valence-band top and 0.81 eV below the conduction-band bottom. It takes more than one electron at once, but there the charge 0 lies 0.06 eV higher, so near that a negative U isn't shown.", "Counting from the valence-band top, the study from r²SCAN's energies, in the same gap, has (+1/0) at 3.24 eV; (0/−1) unsettled at 3.46 eV. That study's energy at a charge of 0 isn't plain r²SCAN's, whose self-interaction tends to spread a carrier. The trapped electron's energy is taken from its orbital, as calculated in the same structure without that carrier.", "At a charge of +1, it has 1 O at 1.06 Å. At a charge of −1, it has 1 B at 1.20 Å.", "With self-interaction taken out, the study in r²SCAN traps an electron 1.00 eV from the conduction-band bottom, at a charge of 0. Methods can differ by half an eV or more on such a carrier, even on one structure."], "on_the_method": {"known_error": "This sort of defect wasn't checked systematically, but donors' levels deeper than 0.1 eV were 0.3 eV from measured ones on average, and anion vacancies' 0.5 eV."}}, "run_times": {"this_property": ["Our DFT code, r²SCAN single point (10 atoms, 81 k-points): 4 s on 4 vCPUs (Intel Xeon 6975P-C).", "Our DFT code, HSE06 single point with band energies (10 atoms, 81 k-points, bands at 1 k-point): 4.9 min on 16 vCPUs (AMD EPYC).", "Our DFT code, r²SCAN single point with band energies (10 atoms, 196 k-points, bands at 4 k-points): 7 s on 4 vCPUs (AMD EPYC).", "Our DFT code, r²SCAN DFPT Γ-point phonons, permittivity and Born charges with their ground state (10 atoms, 162 k-points, further k-points of its own for the field's response): 4 s on one H100 GPU.", "pydefect, finite-size charge corrections, 18 runs: 2 to 3 s each on 4 vCPUs (AMD EPYC), summing to 44 s.", "Its runs, timed or not, include those on the perfect crystal, and the semilocal search for the defect's structures."]}}